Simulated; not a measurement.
{"formula": "La3Ir2Pt2Ge4", "space_group": "Immm", "property": "relaxed structure and formation energy", "method": {"name": "r²SCAN", "program": "our DFT code", "known_error": "On alloys and other crystals with few anions or none in our tests, it missed measured formation enthalpies by 0.05 eV per atom and volumes by 1.5% on average. Its competing phases and elements may have used any of our builds. Put on one zero, their energies agreed within 0.13 meV per atom in nine of ten, but about one magnetic run in fifty ended in another state."}, "notes": ["A learned potential took the relaxation's first steps, and DFT finished it. No distortion of lower symmetry was looked for, except any that an order of spins or orbitals brings, so the crystal may be unstable against one.", "The values with spin–orbit coupling rest on a further run, with no atom moved. All the others leave it out. In our tests on six compounds, our DFT code and VASP differed by 0.01 eV per atom on average in the coupling's effect on the formation energy.", "The hull is built from a list of measured and predicted phases of these elements, in the same method. Most of those were relaxed by a learned potential and then loosely by DFT, which in a few left the potential's cell as it was.", "In our tests the cohesive energies of 22 transition metals missed by 0.4 eV per atom on average, and a compound carries its elements' errors in proportion.", "The states at the Fermi level are averaged over about 0.1 eV.", "A label such as La1 counts that element's sites, in the structure's order.", "The formation energy is relative to double hcp La, fcc Ir, fcc Pt and diamond Ge.", "Our list of phases has no other structure of this formula, so none was compared."], "values": {"formation_energy_eV_per_atom": -1.073, "energy_above_hull_meV_per_atom": 0, "cohesive_energy_eV_per_atom": 5.88, "band_gap_eV": 0.0, "states_at_fermi_level_per_eV_per_atom": 0.55, "unenhanced_sommerfeld_coefficient_mJ_per_K2_per_mol_of_atoms": 1.3, "density_g_per_cm3": 10.74, "volume_Å3_per_atom": 20.83, "magnetic_order": "none", "formation_energy_with_spin_orbit_eV_per_atom": -1.061, "band_gap_with_spin_orbit_eV": 0.0, "states_at_fermi_level_with_spin_orbit_per_eV_per_atom": 0.53, "dimensions_of_bonding": 3, "is_polar": false, "nearest_neighbours_Å": {"Ir–Ge": 2.47, "Pt–Ge": 2.5, "La–Ge": 3.23}, "neighbours": {"La1": "8 Ge at 3.26 Å and 4 Pt at 3.27 Å", "La2": "6 Ge (2 at 3.23 and 4 at 3.28 Å), 4 Pt at 3.24 Å and 4 Ir (2 at 3.36 and 2 at 3.39 Å) [1 more Ge at 3.93 Å]", "Ir": "4 Ge (2 at 2.47 and 2 at 2.53 Å), 4 Ir at 3.01 Å and 4 La (2 at 3.36 and 2 at 3.39 Å)", "Pt": "3 Ge (2 at 2.50 and 1 at 2.51 Å) and 6 La (4 at 3.24 and 2 at 3.27 Å)", "Ge1": "2 Pt at 2.50 Å, 1 Ge at 2.52 Å and 6 La (2 at 3.23 and 4 at 3.26 Å)", "Ge2": "4 Ir (2 at 2.47 and 2 at 2.53 Å), 1 Pt at 2.51 Å and 4 La at 3.28 Å [1 more La at 3.93 Å]"}, "lowest_mixture_of_other_formulas": [{"formula": "LaPtGe", "space_group": "I4_1md", "share_of_atoms": 0.545, "formation_energy_eV_per_atom": -1.206, "structure_is_from": "the Materials Project"}, {"formula": "LaIr2Ge2", "space_group": "P4/nmm", "share_of_atoms": 0.455, "formation_energy_eV_per_atom": -0.869, "structure_is_from": "the Materials Project"}], "energy_above_that_mixture_meV_per_atom": -20}, "structure": {"cell": {"a": 4.194, "b": 4.314, "c": 25.332}, "sites": [["La", "2a", 0, 0, 0], ["La", "4j", 0.5, 0, 0.3532], ["Ir", "4i", 0, 0, 0.2498], ["Pt", "4j", 0.5, 0, 0.0992], ["Ge", "4i", 0, 0, 0.4503], ["Ge", "4j", 0.5, 0, 0.1981]], "relaxed_in": "r²SCAN", "before_relaxation": {"source": "a calculated one from the Open Quantum Materials Database", "space_group": "Immm", "cell": {"a": 4.178, "b": 4.344, "c": 25.519}, "sites": [["La", "2a", 0, 0, 0], ["La", "4j", 0.5, 0, 0.3524], ["Ir", "4i", 0, 0, 0.2502], ["Pt", "4j", 0.5, 0, 0.0989], ["Ge", "4i", 0, 0, 0.4505], ["Ge", "4j", 0.5, 0, 0.1974]]}}, "notes_on_the_results": {"notes": ["The relaxed crystal is itself among the listed phases, one from OQMD.", "No lower state came from starting with parallel or opposed spins."]}, "run_times": {"relaxation_and_ground_state": ["The learned potential PET-MAD, first guess at the structure, which DFT may not use (11 atoms): 18 s on 4 vCPUs (AMD EPYC).", "Our DFT code, r²SCAN single point, 8 runs (11 atoms): from 15 s (144 k-points, light settings) to 38 s (400 k-points) on 4 vCPUs (AMD EPYC), summing to 3.1 min.", "Our DFT code, r²SCAN single point, 4 runs (22 atoms, spin-polarised, light settings): from 10 s (72 k-points) to 45 s (100 k-points) on 16 vCPUs (AMD EPYC), summing to 1.9 min.", "Our DFT code, r²SCAN relaxation (11 atoms, 200 k-points, 6 steps): 21 s on 16 vCPUs (AMD EPYC).", "Our DFT code, r²SCAN single point with band energies (11 atoms, 200 k-points, bands at 174 k-points): 18 s on 16 vCPUs (AMD EPYC).", "Our DFT code, r²SCAN single point with density of states (11 atoms, 147 k-points, 1,176-point k-mesh for the density of states): 17 s on 16 vCPUs (AMD EPYC).", "Our DFT code, r²SCAN+SOC single point with density of states (11 atoms, 147 k-points, 1,176-point k-mesh for the density of states): 64 s on 16 vCPUs (AMD EPYC).", "Together these used 77 vCPU-minutes."]}}